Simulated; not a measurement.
{"material": "amorphous SiO₂/largely crystalline HfO₂ with an oxide layer of 50% Ta and 50% Y, at 3.6×10¹⁴ cations/cm²", "family": "thinner and thicker dipole layers between amorphous silica and largely crystalline hafnia", "design": {"dopant": "Y", "codopant": "Ta", "share": 50, "cations": 4}, "added_cations_1e14_per_cm2": {"Ta": 1.81, "Y": 1.81}, "method": "Learned potentials made this structure. NEP89 quenched the two films, and PET-MAD relaxed them, and then, with every mass set to 25 u, melted the middle of the stack at 5000 K, held it at 3200 K for 4.5 ps, cooled it to 1400 K in 9 ps and then to 100 K, and relaxed it. r²SCAN at 500 eV (PAW, Γ point, dipole correction) then relaxed it for up to 12 steps, towards 0.12 eV/Å. Atoms tagged 0 stayed where the potentials put them, and those tagged 2 moved as one body. The undoped stacks' and crystalline oxides' values were calculated beforehand in the DFT code, with the same PAW files. A threshold shift is the vacuum step of a blank, which is the same stack with a layer of HfO₂, less this stack's. The blank's layer has as many cations as this one. What HSE06 adds to the blank is taken from a blank with eight. No cell was tested for whether bonds still join the silica to the hafnia.", "check_against_measurements": "At this dose the method failed its check. With La, Al and Y, mean shifts from the blank were 0.165 V off, where predicting no shift gives 0.166, though the three came out in the measured order. From the stack with no layer, which wasn't the check's zero, they were 0.05 V off. The measured values were interpolated or scaled from other doses, and the other elements and quantities are unchecked at this one. Measured with Ta alone, in other stacks: about +0.1 V from a cap of unknown dose (Sato et al., VLSI Symposium 2008). Measured with Y alone, in other stacks: −0.14 V for 0.1 nm of its oxide, and −0.22 V for 0.7 nm (Zheng et al., IEEE Transactions on Electron Devices, 2022).", "limits": "There is no silicon channel, gate metal or fixed charge, and the layer was put at the interface by hand. The potentials have no explicit long-range electrostatics. PET-MAD's energies favour large dipoles more than r²SCAN's do, so it probably exaggerates differences between layers. The slab's free faces can set its gap. The melt's height is fixed by an assumed volume for each oxide, which the added thickness mostly repeats.", "note": "This is one small glass. Its step scatters from glass to glass by 0.6 to 1.2 V, depending on the layer, so only the mean of many is a prediction. A state's shares are as the DFT code divides it among the atoms, and another division would give other shares.", "zero_of_the_shifts": "The blank only adds HfO₂ to HfO₂, which should shift nothing, yet its vacuum step lies 0.21 ± 0.05 V from that of the stack with no layer, for an unknown cause. So the zero of these shifts is unsure by about that much, and those from the blank were mostly more negative than the measured ones. This layer's mean shift is negative from the blank and positive from the stack with no layer, so the calculation doesn't show which way it moves a threshold.", "threshold_shift_of_all_cells_V": {"mean": -0.13, "standard_error": 0.082, "cells": 127, "mean_from_the_stack_with_no_layer": 0.084}, "r2SCAN": {"vacuum_step_hafnia_less_silica_eV": 0.071, "slab_gap_eV": 3.043, "highest_filled_state_shares": {"O": 0.96, "Si": 0.02, "Hf": 0.01, "Y": 0.0, "Ta": 0.0}, "lowest_empty_state_shares": {"O": 0.56, "Si": 0.44, "Hf": 0.0, "Y": 0.0, "Ta": 0.0}, "threshold_shift_V": -1.5, "largest_force_left_eV_per_angstrom": 0.108, "dopants": {"Ta": {"effective_coordination_number": 4.74, "oxygen_bond_angstrom": 1.914, "share_of_its_oxygens_on_Si": 0.5, "share_of_its_oxygens_on_Hf": 0.6}, "Y": {"effective_coordination_number": 5.99, "oxygen_bond_angstrom": 2.244, "share_of_its_oxygens_on_Si": 0.2, "share_of_its_oxygens_on_Hf": 0.9}}, "Si_O_Si_bridges": 41, "oxygens_on_one_Si": 13, "O_O_bonds": 0}, "structure_from_the_learned_potentials": {"cell_angstrom": [10.5, 10.5, 28.0], "elements": "O O O O O Si Si O O O O O O O Si O O Si O O O Si Si Si Si O O Si O O O Si O Si O O O O O O O Si O O O Si O Si O O Si Si O O Si O Si O O Si Si O O O Si O Si O O Si O Si O O O O Hf Hf O Hf Hf O O O O O O O O Hf O O Hf Hf O Hf O Hf Hf O O O Hf O Hf Hf O Hf O Hf O O O O Hf O Hf Hf O Hf O Hf O Hf O O O O O O O O O O O O O O O Hf Hf Hf O O O O O O Y Ta O Ta O O O Y", "tags": "000100001100000111100001011101001111100100100110101111101101001110011110211212212211111222212122211111211222112122121222111211122212112221212112111111111111", "positions_angstrom": [[8.595, 2.858, 5.203], [7.49, 2.323, 7.514], [4.572, 2.184, 7.798], [8.838, 7.856, 12.671], [8.938, 7.068, 8.455], [7.246, 3.088, 6.104], [4.482, 1.883, 6.209], [7.182, 4.684, 6.387], [7.985, 5.8, 10.646], [3.052, 1.225, 9.515], [0.291, 10.341, 7.868], [3.583, 8.041, 5.751], [9.866, 8.601, 6.162], [5.073, 6.066, 6.316], [10.054, 2.414, 5.806], [7.436, 3.562, 11.74], [2.33, 5.85, 12.254], [4.116, 2.688, 9.316], [3.511, 4.201, 9.504], [5.875, 2.416, 5.525], [7.478, 7.368, 6.353], [3.532, 6.531, 6.355], [8.811, 2.454, 8.436], [6.067, 7.024, 13.987], [6.568, 6.095, 6.89], [8.836, 3.66, 9.491], [2.051, 9.226, 10.175], [2.053, 1.696, 15.451], [2.935, 6.519, 7.876], [2.768, 5.287, 14.726], [10.207, 0.818, 5.468], [3.209, 9.513, 6.339], [3.054, 7.868, 14.184], [0.683, 8.907, 11.075], [0.144, 9.014, 14.651], [1.207, 1.132, 16.725], [9.02, 1.135, 9.345], [2.65, 5.409, 5.542], [6.499, 6.269, 8.511], [5.214, 2.56, 10.497], [4.184, 0.282, 5.964], [2.167, 3.931, 6.083], [1.278, 5.64, 9.889], [8.343, 9.506, 7.98], [10.048, 2.59, 7.416], [7.669, 6.862, 9.513], [4.806, 6.088, 13.431], [9.527, 10.202, 8.878], [10.114, 4.723, 11.591], [0.786, 3.398, 5.379], [3.173, 6.359, 13.567], [0.549, 10.308, 13.765], [9.98, 9.316, 10.106], [4.932, 3.485, 13.098], [0.861, 5.82, 11.504], [2.064, 4.099, 7.717], [2.668, 10.237, 9.163], [5.418, 7.486, 15.454], [1.741, 9.798, 5.744], [8.62, 4.365, 10.944], [8.673, 8.107, 7.186], [3.147, 9.31, 7.941], [0.516, 7.393, 11.454], [6.253, 8.161, 12.842], [7.593, 8.577, 11.963], [3.262, 2.797, 5.678], [2.335, 5.307, 8.788], [7.294, 8.172, 10.378], [6.293, 1.403, 12.631], [5.941, 2.826, 12.004], [7.949, 10.135, 12.037], [0.245, 10.005, 6.278], [3.894, 2.69, 22.73], [6.04, 4.36, 15.769], [9.629, 3.79, 16.291], [1.452, 2.689, 22.791], [7.504, 1.29, 19.033], [2.602, 4.438, 22.365], [9.102, 7.938, 20.776], [9.365, 7.298, 14.512], [0.013, 6.188, 21.266], [9.143, 9.693, 22.726], [5.067, 5.782, 19.098], [2.261, 6.416, 19.091], [7.485, 6.433, 14.465], [0.757, 9.54, 19.0], [6.615, 1.518, 16.916], [9.142, 2.693, 22.729], [6.701, 2.69, 22.783], [2.601, 0.938, 22.364], [6.382, 0.941, 20.965], [3.29, 2.618, 18.447], [7.848, 4.44, 22.357], [7.637, 3.273, 16.338], [1.452, 9.687, 22.789], [0.015, 2.69, 21.26], [9.104, 0.946, 20.773], [9.978, 4.198, 18.33], [4.699, 1.218, 17.8], [6.848, 7.801, 17.839], [1.926, 0.453, 14.386], [0.252, 2.655, 19.247], [2.601, 7.937, 22.366], [1.515, 3.051, 14.808], [8.745, 6.976, 17.818], [5.263, 6.191, 21.256], [6.377, 4.441, 20.966], [7.848, 7.939, 22.358], [0.16, 5.921, 13.934], [0.736, 4.795, 15.518], [3.854, 0.941, 20.779], [1.991, 8.645, 16.784], [6.701, 6.191, 22.782], [3.894, 9.693, 22.736], [5.712, 6.112, 17.283], [3.853, 7.944, 20.779], [2.521, 8.318, 18.853], [7.851, 0.941, 22.356], [1.13, 0.939, 20.975], [0.017, 9.688, 21.259], [10.01, 6.102, 19.11], [3.184, 4.711, 18.652], [0.914, 9.921, 12.256], [5.264, 2.69, 21.257], [6.063, 10.296, 18.679], [8.318, 2.937, 18.309], [7.693, 5.35, 17.493], [1.128, 4.441, 20.979], [1.454, 6.188, 22.797], [3.897, 6.191, 22.733], [8.584, 10.498, 17.85], [6.702, 9.691, 22.784], [8.737, 8.461, 16.339], [4.798, 10.045, 16.182], [9.099, 4.446, 20.774], [3.85, 4.444, 20.776], [9.143, 6.19, 22.738], [3.417, 10.241, 18.497], [1.13, 7.934, 20.977], [6.992, 9.629, 16.876], [5.263, 9.691, 21.26], [4.281, 3.882, 14.974], [9.803, 0.82, 13.785], [6.379, 7.941, 20.967], [1.349, 4.484, 17.49], [3.663, 2.067, 15.796], [5.719, 2.399, 19.162], [4.136, 7.682, 17.548], [0.003, 9.744, 16.834], [3.714, 8.55, 15.942], [7.297, 10.111, 14.887], [7.835, 0.802, 13.622], [7.855, 2.442, 14.576], [10.058, 6.385, 16.386], [4.016, 4.944, 16.878], [1.795, 1.165, 18.872]]}, "structure_after_r2SCAN": {"cell_angstrom": [10.5, 10.5, 28.0], "elements": "O O O O O Si Si O O O O O O O Si O O Si O O O Si Si Si Si O O Si O O O Si O Si O O O O O O O Si O O O Si O Si O O Si Si O O Si O Si O O Si Si O O O Si O Si O O Si O Si O O O O Hf Hf O Hf Hf O O O O O O O O Hf O O Hf Hf O Hf O Hf Hf O O O Hf O Hf Hf O Hf O Hf O O O O Hf O Hf Hf O Hf O Hf O Hf O O O O O O O O O O O O O O O Hf Hf Hf O O O O O O Y Ta O Ta O O O Y", "tags": "000100001100000111100001011101001111100100100110101111101101001110011110211212212211111222212122211111211222112122121222111211122212112221212112111111111111", "positions_angstrom": [[8.595, 2.858, 5.203], [7.49, 2.323, 7.514], [4.572, 2.184, 7.798], [8.834, 7.86, 12.504], [8.938, 7.068, 8.455], [7.246, 3.088, 6.104], [4.482, 1.883, 6.209], [7.182, 4.684, 6.387], [7.95, 5.805, 10.656], [3.019, 1.235, 9.486], [0.291, 10.341, 7.868], [3.583, 8.041, 5.751], [9.866, 8.601, 6.162], [5.073, 6.066, 6.316], [10.054, 2.414, 5.806], [7.368, 3.529, 11.698], [2.341, 5.672, 12.099], [4.082, 2.686, 9.3], [3.51, 4.212, 9.492], [5.875, 2.416, 5.525], [7.478, 7.368, 6.353], [3.532, 6.531, 6.355], [8.811, 2.454, 8.436], [6.037, 6.925, 13.77], [6.568, 6.095, 6.89], [8.75, 3.684, 9.441], [2.082, 9.194, 10.173], [2.058, 1.519, 15.372], [2.935, 6.519, 7.876], [2.777, 5.249, 14.576], [10.207, 0.818, 5.468], [3.209, 9.513, 6.339], [3.027, 7.765, 13.939], [0.686, 8.852, 11.021], [0.103, 8.89, 14.487], [1.124, 0.995, 16.585], [9.039, 1.14, 9.351], [2.65, 5.409, 5.542], [6.499, 6.269, 8.511], [5.192, 2.543, 10.448], [4.184, 0.282, 5.964], [2.167, 3.931, 6.083], [1.216, 5.608, 9.841], [8.343, 9.506, 7.98], [10.048, 2.59, 7.416], [7.666, 6.851, 9.501], [4.811, 6.052, 13.093], [9.527, 10.202, 8.878], [10.063, 4.635, 11.506], [0.786, 3.398, 5.379], [3.2, 6.243, 13.359], [0.495, 10.227, 13.669], [9.988, 9.228, 10.03], [4.827, 3.387, 13.031], [0.808, 5.747, 11.508], [2.064, 4.099, 7.717], [2.697, 10.223, 9.182], [5.363, 7.298, 15.247], [1.741, 9.798, 5.744], [8.55, 4.344, 10.917], [8.673, 8.107, 7.186], [3.147, 9.31, 7.941], [0.579, 7.353, 11.458], [6.245, 8.166, 12.73], [7.571, 8.594, 11.854], [3.262, 2.797, 5.678], [2.335, 5.307, 8.788], [7.242, 8.19, 10.283], [6.219, 1.317, 12.526], [5.88, 2.773, 11.961], [7.958, 10.149, 11.882], [0.245, 10.005, 6.278], [3.737, 2.48, 22.543], [5.901, 4.195, 15.605], [9.578, 3.629, 16.068], [1.295, 2.479, 22.604], [7.405, 1.1, 18.85], [2.444, 4.228, 22.178], [8.944, 7.728, 20.589], [9.332, 7.181, 14.306], [-0.144, 5.978, 21.079], [8.985, 9.484, 22.539], [4.949, 5.582, 18.91], [2.134, 6.22, 18.914], [7.464, 6.306, 14.186], [0.656, 9.335, 18.798], [6.508, 1.377, 16.727], [8.984, 2.483, 22.542], [6.543, 2.481, 22.596], [2.443, 0.728, 22.177], [6.224, 0.731, 20.778], [3.174, 2.421, 18.3], [7.69, 4.23, 22.17], [7.52, 3.14, 16.169], [1.295, 9.477, 22.602], [-0.142, 2.48, 21.073], [8.947, 0.737, 20.586], [9.887, 3.976, 18.139], [4.616, 1.038, 17.628], [6.756, 7.586, 17.632], [1.9, 0.331, 14.264], [0.159, 2.442, 19.06], [2.444, 7.727, 22.179], [1.744, 2.972, 14.748], [8.642, 6.766, 17.589], [5.106, 5.981, 21.069], [6.22, 4.231, 20.779], [7.691, 7.73, 22.171], [0.164, 5.808, 13.684], [0.672, 4.672, 15.363], [3.696, 0.731, 20.592], [1.911, 8.502, 16.566], [6.544, 5.981, 22.595], [3.737, 9.483, 22.549], [5.586, 5.902, 17.093], [3.695, 7.734, 20.592], [2.421, 8.105, 18.636], [7.693, 0.731, 22.169], [0.972, 0.73, 20.788], [-0.141, 9.478, 21.072], [9.862, 5.888, 18.9], [3.054, 4.506, 18.503], [0.822, 9.954, 12.135], [5.106, 2.48, 21.07], [5.996, 10.107, 18.467], [8.236, 2.734, 18.099], [7.61, 5.143, 17.249], [0.97, 4.231, 20.792], [1.297, 5.978, 22.61], [3.74, 5.981, 22.546], [8.479, 10.319, 17.647], [6.545, 9.481, 22.597], [8.647, 8.274, 16.123], [4.761, 9.823, 16.006], [8.942, 4.236, 20.587], [3.693, 4.234, 20.589], [8.985, 5.98, 22.55], [3.35, 10.016, 18.313], [0.972, 7.725, 20.79], [6.889, 9.429, 16.68], [5.106, 9.481, 21.073], [4.078, 3.675, 14.897], [9.768, 0.755, 13.787], [6.222, 7.732, 20.78], [1.25, 4.323, 17.307], [3.665, 1.782, 15.731], [5.626, 2.208, 18.985], [4.008, 7.425, 17.302], [-0.115, 9.607, 16.676], [3.629, 8.376, 15.726], [7.265, 10.025, 14.726], [7.795, 0.748, 13.505], [7.794, 2.414, 14.374], [10.014, 6.234, 16.154], [3.887, 4.704, 16.738], [1.725, 0.943, 18.742]]}, "run_times": ["melt and quench of 2 cells with the learned potential PET-MAD, 64 runs (156 atoms): 2,221 to 5,518 s each on 4 vCPUs (AMD EPYC, Intel Xeon).", "r²SCAN relaxation, 127 runs (156 atoms): 96 to 543 s each on 16 vCPUs (AMD EPYC, Intel Xeon).", "HSE06 single point, 4 runs (156 atoms): 345 to 803 s each on 16 vCPUs (AMD EPYC, Intel Xeon)."]}